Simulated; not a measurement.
{"formula": "AgCuF4", "space_group": "P2_1/c", "property": "dielectric response", "method": {"name": "PBEsol+U (U = 5 eV on Ag and 7 eV on Cu) perturbation theory, at 0 K, in its magnetic order and averaged over that order's domains", "program": "dft", "known_error": "In our tests of PBEsol on magnetic insulators, nearly all with a U, the electronic permittivity was typically 17% above the measured one (17 crystals, whose mean errors ran from 5 to 40%), and the static one typically 15% off, mostly too high, and at worst by about 43% (19, many measured at room temperature), but no tested crystal had a moment on a 4d or 5d metal."}, "notes": ["The indices and the reflectance, at normal incidence, hold well below the gap and above the vibrations, and the polarisability is by Clausius and Mossotti's relation. A single permittivity is a mean over directions, and the single index and the reflectance follow from the mean electronic permittivity. The principal indices are listed lowest first, and the birefringence is their spread.", "Tensors have x along a and y in the plane of a and b, and a Born tensor is that of the atom at its site's listed position, with a row for each direction of the field. An element's sites are numbered in the structure's order.", "The listed frequencies are harmonic, at Γ and transverse, with each degenerate set given once. Stability away from Γ wasn't calculated.", "The remaining notes are on the crystal's structure and ground state.", "r²SCAN can choose the wrong magnetic order, or give one to a crystal that really has none."], "caution": "Some of these results are doubtful; see the notes after them.", "structure": {"cell": {"a": 5.592, "b": 5.127, "c": 5.709, "beta": 107.51}, "sites": [["Ag", "2a", 0, 0, 0], ["Cu", "2d", 0.5, 0, 0.5], ["F", "4e", 0.1898, 0.1708, 0.4346], ["F", "4e", 0.3532, 0.6864, 0.7015]], "relaxed_in": "r²SCAN", "starting_structure": "a calculated one, made by putting other elements into a structure from the Materials Project or the Crystallography Open Database and relaxing it with the learned potential PET-OMat"}, "values": {"static_permittivity": 6.95, "electronic_permittivity": 3.59, "ionic_permittivity": 3.36, "refractive_index": 1.9, "principal_refractive_indices": [1.743, 1.921, 2.011], "birefringence": 0.268, "reflectance_below_the_gap": 0.096, "electronic_polarisability_Å3_per_formula_unit": 8.87, "static_permittivity_tensor": [[7.15, 0, -0.54], [0, 7.3, 0], [-0.54, 0, 6.41]], "electronic_permittivity_tensor": [[3.92, 0, 0.33], [0, 3.69, 0], [0.33, 0, 3.17]], "born_charges_e": [{"site": "Ag", "mean": 2.19, "tensor": [[2.21, 0.45, 0.17], [0.43, 2.31, -0.13], [0.39, -0.37, 2.05]]}, {"site": "Cu", "mean": 2.28, "tensor": [[2.49, 0.09, 0.53], [-0.36, 2.05, -0.36], [0.13, 0.29, 2.3]]}, {"site": "F1", "mean": -1.12, "tensor": [[-1.3, 0.72, 0], [0.74, -1.26, -0.1], [0, -0.18, -0.81]]}, {"site": "F2", "mean": -1.11, "tensor": [[-1.05, -0.26, -0.34], [-0.31, -0.92, 0.21], [-0.26, 0.24, -1.36]]}], "infrared_active_frequencies_cm-1": [79, 79, 96, 100, 111, 131, 146, 175, 176, 184, 184, 210, 221, 319, 335, 374, 375, 433, 435, 507, 507], "permittivity_that_each_adds": [0.21, 0.12, 0.04, 0.02, 0.05, 0.41, 0.16, 0.41, 0.18, 0.02, 0.26, 0.05, 0.22, 0.04, 0.04, 0.36, 0.08, 0.25, 0.07, 0.17, 0.21], "other_optical_frequencies_cm-1": [54, 116, 125, 167, 201, 210, 291, 292, 322, 397, 477, 491], "highest_polar_longitudinal_frequency_cm-1": 556}, "ground_state": {"method": "r²SCAN", "program": "dft", "energy_above_hull_meV_per_atom": 12, "magnetic_order": "antiferromagnetic", "kind_of_order_is_decided_in_this_method": false}, "notes_on_the_results": {"notes": ["In r²SCAN the gap is under 0.3 eV, so the crystal was relaxed again in PBEsol+U, with a U of 5 eV on Ag and 7 eV on Cu. These results are for that crystal, and the structure that is given is the one from which it began. The new cell is 2.7% larger, and its gap on the k-mesh is 1.65 eV.", "Of the 3.36 that the ions add to the mean permittivity, 0.41 comes from the vibration at 131 cm⁻¹ (kinetic energy 75% F and 16% Cu), 0.41 from that at 175 cm⁻¹ (61% F and 29% Cu) and 0.36 from that at 374 cm⁻¹ (76% F and 15% Ag). The lowest vibration that adds 0.1 or more is at 79 cm⁻¹ (55% Ag, 28% F and 17% Cu), and adds 0.21. The polar vibrations' mean frequency, weighted by what each adds and taken over inverse squares, is 158 cm⁻¹.", "The lowest optical vibration's kinetic energy is 100% F, and the highest one's 83% F and 12% Cu.", "The structure's symmetry forbids piezoelectricity.", "The remaining notes are on the crystal's structure and ground state.", "The magnetic order is undecided, since a last start reached a state below the one that is given, and no other orders were tried there.", "Relaxed from the opposed order's symmetrised structure and larger moments, the crystal reaches a state with parallel spins that lies 33 meV per Ag or Cu atom below the state that is given.", "Without a U, the gap in r²SCAN of a compound with moments on an open d shell can be several times too narrow."]}, "run_times": {"this_property": ["PBEsol+U single point, 4 runs (24 atoms, spin-polarised): from 12 s (18 k-points, light settings) to 28 s (32 k-points) on 4 vCPUs (AMD EPYC), summing to 73 s.", "PBEsol+U single point (24 atoms, 120 k-points, spin-polarised): 26 s on 16 vCPUs (Intel Xeon).", "PBEsol+U search for the lowest filling of the orbitals, 2 runs (24 atoms, 12 k-points, spin-polarised, light settings): 21 to 84 s each on 4 vCPUs (AMD EPYC).", "PBEsol+U relaxation (24 atoms, 32 k-points, spin-polarised, 8 steps): 22 s on 16 vCPUs (AMD EPYC).", "PBEsol+U single point with band energies, 3 runs (24 atoms, 120 k-points, spin-polarised): from 35 s (bands at 24 k-points) to 52 s (bands at 81 k-points) on 16 vCPUs (AMD EPYC), summing to 2.2 min.", "PBEsol+U DFPT Γ-point phonons, permittivity and Born charges with their ground state (24 atoms, 48 k-points, further k-points of its own for the field's response, spin-polarised): 5.4 min on 16 vCPUs (AMD EPYC).", "Together these used 2.4 vCPU-hours."]}}